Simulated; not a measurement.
{"formula": "URhGe2", "space_group": "Immm", "property": "electric field gradients and quadrupole couplings", "method": {"name": "r²SCAN", "program": "dft", "known_error": "In our tests on 74 crystals, none a known magnet or with a U, 83 quadrupole couplings lay typically 10% from the measured ones, but small ones can be far off, and in four salts with nearly degenerate d orbitals Fe's Mössbauer splittings were mostly 1.6 to 3 times too large."}, "notes": ["The gradients are for atoms at rest. Vzz is the tensor's principal value of largest size. A coupling is the size of eQVzz/h, for the isotope's tabulated quadrupole moment Q (Stone, IAEA, INDC(NDS)-0833, 2021). A site's number counts its element's sites in the structure's order.", "Spin–orbit coupling is left out, which can move the gradients at and beside U. In our tests it moved some heavy elements' by next to nothing, and Bi's in Bi₂Se₃ by over half.", "The gradients are those of the magnetic state, whose order, uneven filling of the orbitals or slight distortion can give a site a gradient or an asymmetry that the structure's symmetry forbids. Where it makes a site's atoms differ, the largest is given. An NQR line leaves out the hyperfine field of that order, which would split it.", "The remaining notes are on the crystal's structure and ground state.", "A partly filled 5f shell has several states in r²SCAN, and a calculation can end in one that is up to 0.1 eV per atom above the lowest, with another gap and another ranking of the magnetic orders. In our tests, r²SCAN's volumes for metals with moments on uranium ran from 4% too small to 7% too large.", "DFT can miss strong correlation in the 5f bands of uranium, so the real states at the Fermi level may be quite different.", "r²SCAN can give a metal moments that are too large, or that the real one lacks, and can choose the wrong order."], "caution": "Some of these results are doubtful; see the notes after them.", "structure": {"cell": {"a": 4.301, "b": 8.85, "c": 16.125}, "sites": [["U", "4g", 0, 0.2426, 0], ["U", "4i", 0, 0, 0.2074], ["Rh", "8l", 0, 0.2475, 0.3552], ["Ge", "4i", 0, 0, 0.4241], ["Ge", "4j", 0.5, 0, 0.0757], ["Ge", "8l", 0, 0.3435, 0.1988]], "relaxed_in": "r²SCAN", "starting_structure": "a calculated one from the Materials Project"}, "values": {"sites": {"U1": {"Vzz_1e21_V_per_m2": null}, "U2": {"Vzz_1e21_V_per_m2": null}, "Rh": {"Vzz_1e21_V_per_m2": -5.12, "asymmetry": 0.87}, "Ge1": {"Vzz_1e21_V_per_m2": -12.3, "asymmetry": 0.22, "Vzz_axis": "along b", "isotope": "73Ge", "quadrupole_coupling_size_MHz": 58.1, "highest_NQR_line_MHz": 9.64}, "Ge2": {"Vzz_1e21_V_per_m2": -5.27, "asymmetry": 0.83, "Vzz_axis": "along b", "isotope": "73Ge", "quadrupole_coupling_size_MHz": 25.0, "highest_NQR_line_MHz": 3.92}, "Ge3": {"Vzz_1e21_V_per_m2": 12.8, "asymmetry": 0.06, "isotope": "73Ge", "quadrupole_coupling_size_MHz": 60.6, "highest_NQR_line_MHz": 10.1}}}, "ground_state": {"method": "r²SCAN", "program": "dft", "energy_above_hull_meV_per_atom": 0, "magnetic_order": "antiferromagnetic"}, "notes_on_the_results": {"notes": ["In 10²¹ V/m², Vzz comes out as +19.2 (asymmetry 0.52) at U1 and −11.6 (asymmetry 0.17) at U2. That isn't given as a value, since the f shell may be partly filled, and this calculation can't be relied on for which of its orbitals are filled.", "By Löwdin's projections, Ge1's p orbital along the axis of Vzz holds 1.02 electrons, and the two across it 0.85 each on average; Ge2's p orbital along the axis of Vzz holds 1.03 electrons, and the two across it 0.94 each on average; Ge3's p orbital along the axis of Vzz holds 0.78 electrons, and the two across it 0.96 each on average. These counts move charge from anions to cations, so they compare only between sites with like neighbours, and to about 0.03 electron. In our tests an imbalance of under 0.2 electron followed the gradient poorly.", "At Rh, a coarser mesh of k-points may change the gradient by up to a quarter, or by 0.04 × 10²¹ V/m² where it is small.", "Where the asymmetry is near 1, Vzz's sign and axis say little.", "The remaining notes are on the crystal's structure and ground state.", "The ground state's moments on uranium are the spins alone, without the orbital moments that spin–orbit coupling brings. The real moments on uranium, and their order, may be quite different, and in many such metals they vanish.", "In its magnetic order, a distortion strains the crystal by up to 0.8% and shifts atoms by up to 0.05 Å, which is averaged out in the structure that is given."]}, "run_times": {"this_property": ["r²SCAN single point with electric field gradients, 2 runs (32 atoms, spin-polarised): 5.4 min (100 k-points) and 12 min (180 k-points) on 16 vCPUs (AMD EPYC).", "r²SCAN single point (32 atoms, 180 k-points, spin-polarised): 13 min on 16 vCPUs (AMD EPYC).", "Together these used 8.2 vCPU-hours."]}}